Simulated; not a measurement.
{"formula": "MnCo2Pt9", "space_group": "P4/mmm", "property": "Bader charges", "method": {"name": "r²SCAN, with Bader's analysis of the density", "program": "our DFT code", "known_error": "In our tests on over 100 crystals, our DFT code's and VASP's mean charges of an element differed by 0.01 e in the median, and by about 0.3 e at most, in perchlorates, where our DFT code's match a calculation with all the electrons."}, "notes": ["Sites are numbered by element in the order of the structure's list, and are given only where an element's atoms differ by 0.05 e or more.", "A Bader charge is not an oxidation state: in a salt it's usually smaller, and in an alloy it also counts how the atoms share the space.", "Our own script averages the atoms' charges, and gives any maximum of the density on a bond between two like atoms of a non-metal or metalloid to those atoms.", "Electrons between the atoms, as in an electride, count as an atom's unless the density has a maximum there.", "The values leave out spin–orbit coupling.", "The remaining notes are on the crystal's structure and ground state.", "r²SCAN can give a metal moments that are too large, or that the real one lacks, and can choose the wrong order."], "values": {"mean_charges_e": {"Mn": 1.13, "Co": 0.79, "Pt": -0.3}, "charges_of_unlike_sites_e": {"Pt1": -0.39, "Pt2": -0.26, "Pt3": -0.26, "Pt4": -0.32}, "mean_basin_volumes_Å3": {"Mn": 9.5, "Co": 9.8, "Pt": 16.3}}, "structure": {"cell": {"a": 3.882, "c": 11.671}, "sites": [["Mn", "1a", 0, 0, 0], ["Co", "2g", 0, 0, 0.3351], ["Pt", "1c", 0.5, 0.5, 0], ["Pt", "2e", 0, 0.5, 0.5], ["Pt", "2h", 0.5, 0.5, 0.3346], ["Pt", "4i", 0, 0.5, 0.1695]], "relaxed_in": "r²SCAN", "starting_structure": "a calculated one from the Alexandria database"}, "ground_state": {"method": "r²SCAN", "program": "our DFT code", "energy_above_hull_meV_per_atom": 0, "magnetic_order": "ferromagnetic"}, "run_times": {"this_property": ["Our DFT code, r²SCAN single point with Bader charges (12 atoms, 648 k-points, spin-polarised): 59 s on 16 vCPUs (Intel Xeon)."]}}